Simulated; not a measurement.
{"formula": "YZnAl4", "space_group": "Cmcm", "property": "electric field gradients and quadrupole couplings", "method": {"name": "r²SCAN", "program": "dft", "known_error": "In our tests on 74 crystals, 83 quadrupole couplings of various elements lay typically 10% from the measured ones, and within 25% four times in five, though small ones can be far off."}, "notes": ["The gradients are for atoms at rest. Vzz is the tensor's principal value of largest size. A coupling is the size of eQVzz/h, for the isotope's tabulated quadrupole moment Q (Stone, IAEA, INDC(NDS)-0833, 2021). A site's number counts its element's sites in the structure's order."], "caution": "Some of these results are doubtful; see the notes after them.", "values": {"sites": {"Y": {"Vzz_1e21_V_per_m2": 2.79, "asymmetry": 0.34}, "Zn": {"Vzz_1e21_V_per_m2": 1.34, "asymmetry": 0.7, "isotope": "67Zn", "quadrupole_coupling_size_MHz": 3.95, "highest_NQR_line_MHz": 1.1}, "Al1": {"Vzz_1e21_V_per_m2": 1.6, "asymmetry": 0.84, "Vzz_axis": "at 52° to its shortest bond (to Al)", "isotope": "27Al", "quadrupole_coupling_size_MHz": 5.67, "highest_NQR_line_MHz": 1.54}, "Al2": {"Vzz_1e21_V_per_m2": -0.92, "asymmetry": 0.35, "Vzz_axis": "along b (towards a neighbouring Zn)", "isotope": "27Al", "quadrupole_coupling_size_MHz": 3.25, "highest_NQR_line_MHz": 0.954}, "Al3": {"Vzz_1e21_V_per_m2": -1.57, "asymmetry": 0.17, "Vzz_axis": "along c (towards a neighbouring Al)", "isotope": "27Al", "quadrupole_coupling_size_MHz": 5.56, "highest_NQR_line_MHz": 1.66}}}, "structure": {"cell": {"a": 4.024, "b": 15.875, "c": 6.862}, "sites": [["Y", "4c", 0, 0.3873, 0.25], ["Zn", "4c", 0, 0.7403, 0.25], ["Al", "4a", 0, 0, 0], ["Al", "4c", 0, 0.5768, 0.25], ["Al", "8f", 0, 0.1749, 0.0604]], "relaxed_in": "r²SCAN", "starting_structure": "a calculated one from the Alexandria database"}, "ground_state": {"method": "r²SCAN", "program": "dft", "energy_above_hull_meV_per_atom": 95, "magnetic_order": "none"}, "notes_on_the_results": {"notes": ["By Löwdin's projections, Al1's p orbital along the axis of Vzz holds 0.61 electrons, and the two across it 0.75 each on average; Al2's p orbital along the axis of Vzz holds 0.83 electrons, and the two across it 0.70 each on average; Al3's p orbital along the axis of Vzz holds 0.89 electrons, and the two across it 0.81 each on average. These counts move charge from anions to cations, so they compare only between sites with like neighbours, and to about 0.03 electron. In our tests an imbalance of under 0.2 electron followed the gradient poorly.", "At Y and Zn, a coarser mesh of k-points may change the gradient by up to a quarter, or by 0.04 × 10²¹ V/m² where it is small.", "Where the asymmetry is near 1, Vzz's sign and axis say little."]}, "run_times": {"this_property": ["r²SCAN single point with electric field gradients (12 atoms, 960 k-points): 13 s on 16 vCPUs (AMD EPYC).", "r²SCAN single point with electric field gradients (12 atoms, 384 k-points): 21 s on 4 vCPUs (AMD EPYC).", "r²SCAN single point (12 atoms, 384 k-points): 25 s on 4 vCPUs (AMD EPYC).", "Together these used 6.5 vCPU-minutes."]}}